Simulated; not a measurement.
{"formula": "In2(CN2)3", "space_group": "R-3c", "property": "electronic permittivity and Born charges", "method": {"name": "HSE06 perturbation theory, with the ions held, on the structure from r²SCAN", "program": "dft", "known_error": "In our tests of HSE06 on 19 crystals without moments, the electronic permittivity was typically 2% from the measured one, and at worst 35% too low."}, "notes": ["The indices and the reflectance, at normal incidence, hold well below the gap and above the vibrations, and the polarisability is by Clausius and Mossotti's relation. A single permittivity is a mean over directions, and the single index and the reflectance follow from the mean electronic permittivity. The principal indices are listed lowest first, and the birefringence is their spread.", "Tensors have x along a and y in the plane of a and b, and a Born tensor is that of the atom at its site's listed position, with a row for each direction of the field.", "The structure's stability wasn't tested in HSE06.", "The remaining notes are on the crystal's structure and ground state.", "The gap in r²SCAN is typically 20 to 30% too narrow, by our tests."], "values": {"electronic_permittivity": 3.68, "refractive_index": 1.92, "principal_refractive_indices": [1.713, 1.713, 2.277], "birefringence": 0.564, "reflectance_below_the_gap": 0.099, "electronic_polarisability_Å3_per_formula_unit": 17.5, "electronic_permittivity_tensor": [[2.93, 0, 0], [0, 2.93, 0], [0, 0, 5.18]], "born_charges_e": [{"site": "In", "mean": 3.96, "tensor": [[3.4, 0.09, 0], [-0.09, 3.4, 0], [0, 0, 5.08]]}, {"site": "C", "mean": 1.7, "tensor": [[-0.08, 0, 0], [0, 0.55, -1.88], [0, -1.26, 4.63]]}, {"site": "N", "mean": -2.17, "tensor": [[-1.45, -0.05, 1.12], [-0.13, -1.05, -0.68], [0.68, -0.64, -4.01]]}]}, "structure": {"cell": {"a": 6.094, "c": 28.914}, "sites": [["In", "12c", 0, 0, 0.1638], ["C", "18e", 0.303, 0, 0.25], ["N", "36f", 0.0047, 0.3987, 0.9574]], "relaxed_in": "r²SCAN", "starting_structure": "a calculated one from the Alexandria database"}, "ground_state": {"method": "r²SCAN", "program": "dft", "energy_above_hull_meV_per_atom": 0, "magnetic_order": "none"}, "run_times": {"this_property": ["HSE06 single point (22 atoms, 16 k-points): 10 s on 16 vCPUs (AMD EPYC).", "HSE06 DFPT permittivity and Born charges with their ground state (22 atoms, 16 k-points, further k-points of its own for the field's response): 53 s on 16 vCPUs (AMD EPYC).", "Together these used 17 vCPU-minutes."]}}